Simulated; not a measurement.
{"formula": "Mg4Pd2InGa", "space_group": "P-6m2", "property": "relaxed structure and formation energy", "method": {"name": "r²SCAN", "program": "dft", "known_error": "On alloys and other crystals with few anions or none in our tests, it missed measured formation enthalpies by 0.05 eV per atom and volumes by 1.5% on average. Its competing phases and elements may have used any of our builds. Put on one zero, their energies agreed within 0.13 meV per atom in nine of ten, but about one magnetic run in fifty ended in another state."}, "notes": ["A learned potential took the relaxation's first steps, and DFT finished it. No distortion of lower symmetry was looked for, except any that an order of spins or orbitals brings, so the crystal may be unstable against one.", "The hull is built from a list of measured and predicted phases of these elements, in the same method. Most of those were relaxed by a learned potential and then loosely by DFT, which in a few left the potential's cell as it was.", "In our tests the cohesive energies of 22 transition metals missed by 0.4 eV per atom on average, and a compound carries its elements' errors in proportion.", "The states at the Fermi level are averaged over about 0.1 eV.", "A label such as Mg1 counts that element's sites, in the structure's order.", "Our list of phases has no other structure of this formula, so none was compared."], "values": {"formation_energy_eV_per_atom": -0.461, "energy_above_hull_meV_per_atom": 26, "cohesive_energy_eV_per_atom": 3.0, "band_gap_eV": 0.0, "states_at_fermi_level_per_eV_per_atom": 0.31, "unenhanced_sommerfeld_coefficient_mJ_per_K2_per_mol_of_atoms": 0.74, "density_g_per_cm3": 5.42, "volume_Å3_per_atom": 18.93, "magnetic_order": "none", "dimensions_of_bonding": 3, "is_polar": false, "nearest_neighbours_Å": {"Pd–Ga": 2.61, "Pd–In": 2.61, "Mg–Pd": 2.8}, "neighbours": {"Mg1": "4 Pd (1 at 2.85 and 3 at 2.97 Å), 4 Mg (1 at 2.85 and 3 at 2.95 Å) and 3 Ga at 2.97 Å", "Mg2": "4 Pd (1 at 2.80 and 3 at 3.00 Å), 4 Mg (1 at 2.94 and 3 at 2.95 Å) and 3 In at 3.00 Å", "Pd1": "3 In at 2.61 Å and 8 Mg (2 at 2.85 and 6 at 3.00 Å)", "Pd2": "3 Ga at 2.61 Å and 8 Mg (2 at 2.80 and 6 at 2.97 Å)", "In": "3 Pd at 2.61 Å and 6 Mg at 3.00 Å", "Ga": "3 Pd at 2.61 Å and 6 Mg at 2.97 Å"}, "lowest_mixture_of_other_formulas": [{"formula": "Mg3Pd2Ga", "space_group": "Fd-3m", "share_of_atoms": 0.375, "formation_energy_eV_per_atom": -0.602, "structure_is_by_analogy": true}, {"formula": "Mg5Pd2In4", "space_group": "Pbam", "share_of_atoms": 0.295, "formation_energy_eV_per_atom": -0.38, "structure_is_from": "Alexandria"}, {"formula": "Mg2PdGa", "space_group": "P6_3/mmc", "share_of_atoms": 0.25, "formation_energy_eV_per_atom": -0.504, "structure_is_from": "OQMD"}, {"formula": "Mg6PdIn2", "space_group": "P-62m", "share_of_atoms": 0.08, "formation_energy_eV_per_atom": -0.283, "structure_is_from": "OQMD"}], "energy_above_that_mixture_meV_per_atom": 26}, "structure": {"cell": {"a": 4.523, "c": 8.548}, "sites": [["Mg", "2g", 0, 0, 0.3333], ["Mg", "2h", "1/3", "2/3", 0.1722], ["Pd", "1a", 0, 0, 0], ["Pd", "1d", "1/3", "2/3", 0.5], ["In", "1e", "2/3", "1/3", 0], ["Ga", "1f", "2/3", "1/3", 0.5]], "relaxed_in": "r²SCAN", "before_relaxation": {"source": "a calculated one from the Open Quantum Materials Database", "space_group": "P-6m2", "cell": {"a": 4.57, "c": 8.559}, "sites": [["Mg", "2g", 0, 0, 0.3319], ["Mg", "2h", "1/3", "2/3", 0.1735], ["Pd", "1a", 0, 0, 0], ["Pd", "1d", "1/3", "2/3", 0.5], ["In", "1e", "2/3", "1/3", 0], ["Ga", "1f", "2/3", "1/3", 0.5]]}}, "notes_on_the_results": {"notes": ["The formation energy is relative to hcp Mg, fcc Pd (ferromagnetic in r²SCAN, unlike the real metal; the moments lower that metal by about 10 meV per Pd atom), tetragonal In and α-Ga.", "No moments survive from a start with parallel spins."]}, "run_times": {"relaxation_and_ground_state": ["The learned potential PET-MAD, first guess at the structure, which DFT may not use (8 atoms): 12 s on 4 vCPUs (Intel Xeon).", "r²SCAN single point, 4 runs (8 atoms): from 8 s (75 k-points, spin-polarised) to 16 s (726 k-points) on 4 vCPUs (AMD EPYC), summing to 42 s.", "r²SCAN relaxation (8 atoms, 320 k-points, 6 steps): 19 s on 4 vCPUs (AMD EPYC).", "r²SCAN single point with band energies (8 atoms, 405 k-points, bands at 147 k-points): 24 s on 4 vCPUs (AMD EPYC).", "Together these used 6.5 vCPU-minutes."]}}